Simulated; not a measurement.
{"series": "Zr adatoms on faces of Co", "what_changes": "the face", "about": "These values are gathered from the members' own records, and the series may have further members that aren't given here. A pair of members is compared in the methods that have both. The methods disagree on it if two put it in opposite orders, each by more than any stated margin, and it's otherwise too close to tell if one is within that margin. Signs are counted likewise. A percentage is null where the mean size is within the margin. Agreement between methods doesn't show that they're right.", "quantities": [{"quantity": "barrier for hopping, in the easiest direction, in eV", "methods_and_checks": ["Plane-wave PAW in the DFT code. Sites and paths were searched on a learned potential that was corrected to each member's first method, and were converged in every semilocal one, while any hybrid's values are single points. A barrier for hopping is the highest saddle on the lowest route that was found from the adatom's lowest site to a copy of it, less that site's energy. On flat faces, mostly of metals, r²SCAN+rVV10's barriers have a median error of 26% against 87 measurements, which misses our mark of 20%."], "members": [{"member": "Co(0001)", "RPBE": 0.19, "r²SCAN+rVV10": 0.147}, {"member": "Co(10-10)", "RPBE": 0.066, "r²SCAN+rVV10": 0.077}, {"member": "fcc Co(100)", "RPBE": 0.361, "r²SCAN+rVV10": 0.263}, {"member": "fcc Co(111)", "RPBE": 0.175, "r²SCAN+rVV10": 0.094}], "agreement": {"margin": 0.02, "r²SCAN+rVV10 against RPBE": {"on_each_member's_sign": {"agree": 4, "disagree": 0}, "on_each_pair's_order": {"agree": 4, "disagree": 0, "too_close_to_tell": 2}, "mean_difference": -0.0527, "mean_absolute_difference_as_percent_of_the_mean_size": 29.4, "mean_absolute_difference_in_changes_between_members_as_percent_of_their_mean_size": 40.6}}}, {"quantity": "adsorption energy, in eV", "methods_and_checks": ["Plane-wave PAW in the DFT code. Sites and paths were searched on a learned potential that was corrected to each member's first method, and were converged in every semilocal one, while any hybrid's values are single points. An adsorption energy is from the clean slab and the free atom, and is negative where the atom binds. Against 26 measured adsorption energies of metal atoms, nearly all on metals, r²SCAN+rVV10's median error is 26% (0.53 eV; always guessing the measured median gives 15%), and it binds too strongly in 21. That misses our mark of 10%."], "members": [{"member": "Co(0001)", "RPBE": -5.683, "r²SCAN+rVV10": -6.072}, {"member": "Co(10-10)", "RPBE": -6.047, "r²SCAN+rVV10": -6.326}, {"member": "fcc Co(100)", "RPBE": -5.756, "r²SCAN+rVV10": -5.513}, {"member": "fcc Co(111)", "RPBE": -5.785, "r²SCAN+rVV10": -6.296}], "agreement": {"margin": 0.02, "r²SCAN+rVV10 against RPBE": {"on_each_member's_sign": {"agree": 4, "disagree": 0}, "on_each_pair's_order": {"agree": 5, "disagree": 1}, "mean_difference": -0.234, "mean_absolute_difference_as_percent_of_the_mean_size": 6.1, "mean_absolute_difference_in_changes_between_members_as_percent_of_their_mean_size": 211.6}}}]}